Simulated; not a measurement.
{"film": "amorphous HfSiO₄", "guest": "Na", "charge": "+1", "method": "Plane-wave PAW DFT in our DFT code, at Γ, in fixed periodic cells with one added atom of the guest. Many starts were proposed by a learned potential, and r²SCAN found every structure here, with a cutoff of 330 eV, coarse grids and a held total spin. Energies are single points at those structures, with a free spin and the program's search for lower electronic states, in r²SCAN, r²SCAN+rVV10 and PBEsol at 570 eV, and in HSE06 and DD-PBE0 at 510 eV. (The cutoffs are smooth, and the program's warnings quote their upper ends, 10% higher.) Another method may prefer another site, spin or path than r²SCAN's. DD-PBE0 is PBE0 with 1/ε∞ of exact exchange, here 0.33. A full shell with a wide gap was tested for a magnetic state only in r²SCAN. There is no spin–orbit coupling, and no thermal or zero-point term. A cell's highest filled and lowest empty Kohn–Sham levels are given where they lie at the guest, shifted for its images, which can put them outside the gap.", "cells": "The film is modelled by 6 periodic cells, with no surface, which were chosen from 8 for a low energy, a wide gap and few dangling bonds. First the learned potential PET-MAD-S 1.6 quenched them from the melt at a median rate of about 70 K/ps, with springs to keep hot anions from pairing. r²SCAN, in an earlier build of our DFT code, then aged each by keeping whichever of over 100 local disturbances lowered it, and r²SCAN+rVV10 relaxed it to zero stress. This record uses 3 of them.", "check_against_measurements": "This film and charge haven't been checked. In the method's main check, which it missed, singly charged ions' barriers in SiO₂ and As₂Se₃ were about a quarter too low. Six looser comparisons were from 56% too low to 31% too high, and four disputed or doubtful measurements were missed by factors of 2 to 9.", "known_errors": "Cells' barriers scatter by a median 21% of their mean. A missed chain leaves a barrier too high, and a missed site too low. Searched twice as hard from another seed, 11 barriers under 2.8 eV moved by a mean of 7% (37% at worst). Higher ones are usually too high: 11 moved by a mean of 12% (39% at worst), mostly downwards. The RPA, at r²SCAN's structures, differed from 113 full shells' barriers by a mean of 4%, and VASP's r²SCAN from 14 barriers by 1%. In cells four times as large, 9 barriers at charge +1 moved by a mean of 1.4%, and 3 other saddles weren't found again. Real films have rarer and deeper traps, and other defects, than a few small cells do.", "film_alone": {"atoms_in_a_cell": {"Hf": 18, "O": 72, "Si": 18}, "density_g_per_cm3": 5.52, "r²SCAN_permittivity_at_Γ_as_a_median_of_three_cells": {"static": 8.7, "optical": 3.03}, "gap_at_Γ_eV": {"r²SCAN": 4.81, "r²SCAN+rVV10": 4.77, "PBEsol": 4.25, "HSE06": 5.96, "DD-PBE0": 7.52}}, "definitions": "A cell's barrier is the highest top on the lowest chain of hops found that takes the guest from its lowest site to a site at least 10 Å away, and counts from the lowest site. The search, in r²SCAN, pulled the guest from the low sites in many directions, ran elastic bands between some of them, converged the saddles that mattered, and relaxed to both sides of each. The other methods were run only at the first site and r²SCAN's one or two highest tops, so they can miss their own highest. It's that atom's own barrier, with no field and no other defect. The charge is the whole cell's, and the barrier has no correction for its images. The film's strain energy is that of its atoms as they stand, with the guest taken away, over the untouched film. Its lasting change compares the last site with the first, each emptied and relaxed. Two of the film's atoms count as bonded up to 0.33 Å over their covalent radii's sum, unless both are Si, Ge, B or P and they share two or more N, O or C neighbours. A bond is listed as broken or made only if their distance also changes by over 0.5 Å, and a metal's contacts with metals, Si or Ge aren't listed.", "this_charge's_mean_energy_over_the_stablest_at_mid-gap_eV": {"r²SCAN": 0.0, "HSE06": 0.0}, "mean_barrier_eV": {"r²SCAN": 1.55, "r²SCAN+rVV10": 1.55, "PBEsol": 1.46, "HSE06": 1.56, "DD-PBE0": 1.54}, "methods_spread_percent_of_r²SCAN's": 6, "methods_agree_on_the_cells'_order": true, "rates": {"about": "log₁₀ of the rate a second of such a move, from each method's mean barrier, with an assumed prefactor of 10¹³ a second, no field, and the film and the charge unchanged. An error of 0.2 eV is 1.5 powers of ten at 400 °C.", "100 °C": {"r²SCAN": -7.9, "r²SCAN+rVV10": -7.9, "PBEsol": -6.7, "HSE06": -8.1, "DD-PBE0": -7.8, "r²SCAN's_slowest_and_fastest_cells": [-9.0, -6.8]}, "400 °C": {"r²SCAN": 1.4, "r²SCAN+rVV10": 1.4, "PBEsol": 2.1, "HSE06": 1.3, "DD-PBE0": 1.5, "r²SCAN's_slowest_and_fastest_cells": [0.8, 2.0]}}, "by_cell": {"cell 1": {"search": "308 pulls and 8 bands met 56 sites and 23 converged saddles, in 8,316 force calls, of which the last 3,700 gained little or nothing.", "barrier_eV": {"r²SCAN": 1.47, "r²SCAN+rVV10": 1.48, "PBEsol": 1.37, "HSE06": 1.43, "DD-PBE0": 1.41, "RPA on r²SCAN's orbitals, at Γ only, with a screening cutoff of 400 eV": 1.47}, "r²SCAN": {"lowest_site": {"film's_bonds_changed": {"broken": {"Hf–O": 2, "Si–O": 1}, "made": {"Hf–O": 3}}, "neighbours_Å": "O 2.31, O 2.35, O 2.50, O 2.51, O 2.54, O 2.85", "guest's_Bader_charge_e": 0.91, "cell's_moment_μB": 0, "film's_strain_energy_eV": 0.38, "atoms_within_3.6_Å_of_the_guest_xyz": "O 2.10 -0.80 -0.53; O 0.53 1.08 2.02; O 0.16 0.10 -2.49; O -2.39 -0.72 0.26; O 0.42 -2.14 1.29; O -2.10 1.01 -1.64; O 1.23 2.63 -0.98; Si -1.10 1.08 -2.90; Si -3.19 0.05 -0.94; Si -0.47 2.40 2.26; Hf 2.38 -2.25 0.84; O -2.00 2.19 1.79; Si 1.81 0.58 2.91; Si 0.25 -1.35 -3.26; Si 3.33 -0.03 -1.25; O 2.73 -0.64 2.23"}, "highest_top": {"distance_from_the_lowest_site_Å": 6.2, "film's_bonds_changed_since_then": "none", "neighbours_Å": "O 2.13, O 2.13, O 2.15, O 2.52, O 2.65, O 2.82", "guest's_Bader_charge_e": 0.88, "cell's_moment_μB": 0, "film's_strain_energy_eV": 0.72, "atoms_within_3.6_Å_of_the_guest_xyz": "O -0.56 1.64 -1.24; O 0.65 -0.22 2.02; O 0.35 -1.95 -0.84; O 0.33 2.19 1.21; O 1.83 -0.17 -1.91; O -1.96 -0.72 1.89; Si -0.54 -1.26 2.49; Si 0.89 -1.44 -2.29; Si -0.14 2.84 -0.22; Si 1.09 1.30 2.34; O -0.10 -2.60 1.68; Si -0.24 -3.10 0.14; O -0.47 -0.84 -3.03; Hf -1.61 0.85 -2.72"}, "hops": [{"top_eV": 1.12, "neighbours_at_the_top_Å": "O 2.16, O 2.38, O 2.41, O 2.48, O 2.60, Si 2.63, O 2.66", "next_site_eV": 0.24, "neighbours_there_Å": "O 2.46, O 2.46, O 2.59, O 2.68, O 2.68", "guest_moves_Å": 4.5, "film's_largest_move_Å": 0.2}, {"top_eV": 0.89, "neighbours_at_the_top_Å": "O 2.24, O 2.35, O 2.35, O 2.81", "next_site_eV": 0.43, "neighbours_there_Å": "O 2.33, O 2.42, O 2.44, O 2.48, O 2.56, O 2.62, O 2.81", "guest_moves_Å": 5.3, "film's_largest_move_Å": 0.9, "lesser_sites_passed": 2}, {"top_eV": 1.47, "neighbours_at_the_top_Å": "O 2.13, O 2.13, O 2.15, O 2.52, O 2.65, O 2.82", "next_site_eV": 0.43, "neighbours_there_Å": "O 2.27, O 2.28, O 2.32, O 2.55, O 2.75, O 2.77", "guest_moves_Å": 5.7, "film's_largest_move_Å": 0.8, "lesser_sites_passed": 2}, {"top_eV": 0.86, "neighbours_at_the_top_Å": "O 2.13, O 2.14, O 2.40, O 2.52, O 2.85", "next_site_eV": 0.24, "neighbours_there_Å": "O 2.46, O 2.46, O 2.59, O 2.68, O 2.68", "guest_moves_Å": 4.0, "film's_largest_move_Å": 0.2}], "film's_bonds_changed_at_the_end": "none", "lasting_change_in_the_film_eV": 0.0}}, "cell 2": {"search": "256 pulls and 4 bands met 29 sites and 11 converged saddles, in 5,669 force calls, of which the last 3,673 gained little or nothing.", "barrier_eV": {"r²SCAN": 1.57, "r²SCAN+rVV10": 1.55, "PBEsol": 1.45, "HSE06": 1.58, "DD-PBE0": 1.56}, "r²SCAN": {"lowest_site": {"film's_bonds_changed": {"broken": {"Hf–O": 1}}, "neighbours_Å": "O 2.21, O 2.32, O 2.36, O 2.54", "guest's_Bader_charge_e": 0.91, "cell's_moment_μB": 0, "film's_strain_energy_eV": 0.4, "atoms_within_3.6_Å_of_the_guest_xyz": "O -1.46 -1.01 -1.32; O 2.28 0.38 -0.25; O -0.27 2.33 0.30; O -1.07 0.76 2.17; Si -0.69 2.27 1.88; O 1.80 -1.67 -1.88; Si 2.85 -1.06 -0.84; O -3.18 -0.89 1.10; Si -1.57 -1.38 -2.87; Si -0.19 3.44 -0.89"}, "highest_top": {"distance_from_the_lowest_site_Å": 4.8, "film's_bonds_changed_since_then": "none", "neighbours_Å": "O 2.12, O 2.36, O 2.36, O 2.42, O 2.52, Si 2.56, O 2.91", "guest's_Bader_charge_e": 0.88, "cell's_moment_μB": 0, "film's_strain_energy_eV": 0.97, "atoms_within_3.6_Å_of_the_guest_xyz": "O 1.68 -1.18 0.55; O -1.80 1.52 -0.06; O 0.52 -0.79 -2.16; O 0.42 2.11 1.11; O -1.35 0.35 2.10; Si -1.16 1.80 1.41; O -0.03 2.05 -2.07; Hf -0.82 0.36 -2.79; O -2.20 -0.64 -1.87; Hf 1.80 -2.17 -1.12; O 0.91 -0.07 3.15; Si -0.59 -0.64 3.18; Hf 2.49 -0.91 2.33; O -0.58 -2.19 2.76"}, "hops": [{"top_eV": 0.44, "neighbours_at_the_top_Å": "O 2.09, O 2.21, O 2.35, O 2.49", "next_site_eV": 0.04, "neighbours_there_Å": "O 2.47, O 2.52, O 2.52, O 2.67, O 2.68, O 2.69, O 2.82", "guest_moves_Å": 3.0, "film's_largest_move_Å": 0.2}, {"top_eV": 1.57, "neighbours_at_the_top_Å": "O 2.12, O 2.36, O 2.36, O 2.42, O 2.52, Si 2.56, O 2.91", "next_site_eV": 0.72, "neighbours_there_Å": "O 2.39, O 2.43, O 2.46, O 2.50, O 2.52, O 2.90", "guest_moves_Å": 4.3, "film's_largest_move_Å": 0.3}, {"top_eV": 1.32, "neighbours_at_the_top_Å": "O 2.10, O 2.14, O 2.33, O 2.74, O 2.92", "next_site_eV": 0.0, "neighbours_there_Å": "O 2.21, O 2.32, O 2.36, O 2.54", "guest_moves_Å": 5.6, "film's_largest_move_Å": 0.3}], "film's_bonds_changed_at_the_end": "none", "lasting_change_in_the_film_eV": 0.0}}, "cell 3": {"search": "475 pulls and 14 bands met 45 sites and 23 converged saddles, in 10,455 force calls, of which the last 3,690 gained little or nothing.", "barrier_eV": {"r²SCAN": 1.63, "r²SCAN+rVV10": 1.61, "PBEsol": 1.55, "HSE06": 1.66, "DD-PBE0": 1.64}, "r²SCAN": {"lowest_site": {"film's_bonds_changed": {"broken": {"Hf–O": 1, "Si–O": 1}, "made": {"Si–O": 1}}, "neighbours_Å": "O 2.18, O 2.24, O 2.31, O 2.72", "guest's_Bader_charge_e": 0.9, "cell's_moment_μB": 0, "film's_strain_energy_eV": 0.09, "atoms_within_3.6_Å_of_the_guest_xyz": "O -0.01 1.50 1.59; O -1.60 -1.34 0.80; O 0.61 0.10 -2.23; O 2.52 0.83 -0.57; Si 2.20 -0.07 -1.89; Si 0.87 1.15 2.90; O 2.66 -1.60 -1.52; Si -2.83 -0.98 1.80"}, "highest_top": {"distance_from_the_lowest_site_Å": 7.4, "film's_bonds_changed_since_then": "none", "neighbours_Å": "O 2.16, O 2.22, O 2.25, O 2.28, O 2.38", "guest's_Bader_charge_e": 0.88, "cell's_moment_μB": 0, "film's_strain_energy_eV": 0.58, "atoms_within_3.6_Å_of_the_guest_xyz": "O -2.06 0.04 0.67; O 2.20 -0.21 0.27; O 1.01 1.30 -1.53; O -0.24 -1.49 1.72; O -1.48 0.82 -1.67; Si 2.36 0.44 -1.23; Si -1.80 -1.08 1.82; Si -2.70 0.17 -0.83; Si -0.39 1.94 -2.10; O 1.15 -2.71 -0.53; Hf 1.60 -2.18 1.55; O -2.89 -1.31 -1.41; O 2.00 -0.54 2.85; O 2.37 2.41 1.01; O 2.58 -0.83 -2.29"}, "hops": [{"top_eV": 0.3, "neighbours_at_the_top_Å": "O 2.08, O 2.24, O 2.57", "next_site_eV": -0.01, "neighbours_there_Å": "O 2.35, O 2.38, O 2.40, O 2.68, O 2.69, O 2.91", "guest_moves_Å": 2.7, "film's_largest_move_Å": 0.2}, {"top_eV": 1.63, "neighbours_at_the_top_Å": "O 2.16, O 2.22, O 2.25, O 2.28, O 2.38", "next_site_eV": 0.53, "neighbours_there_Å": "O 2.44, O 2.51, O 2.54, O 2.79", "guest_moves_Å": 8.4, "film's_largest_move_Å": 0.3, "lesser_sites_passed": 2}], "film's_bonds_changed_at_the_end": "none", "lasting_change_in_the_film_eV": 0.0}}}, "doubts": ["Some of these results are doubtful; see the notes after them."], "notes_on_the_results": {"doubts": ["In cell 3 a clearly lower chain goes 9.5 Å, so the barrier depends much on the distance that is asked."]}, "run_times": ["further relaxations at one charge, in r²SCAN at the searches' cutoff, in our DFT code, 3 runs (109 atoms): 53 to 77 s each on one H100.", "a stretch of the search for hops, in r²SCAN at the searches' cutoff, in our DFT code, 3 runs (109 atoms): 673 to 1,254 s each on one H100.", "single points in r²SCAN, with the search for lower states, in our DFT code, 9 runs (108 to 109 atoms): 128 to 690 s each on 8 vCPUs (AMD EPYC 9755).", "single points in r²SCAN, then r²SCAN+rVV10, then PBEsol, with the search for lower states, in our DFT code, 6 runs (109 atoms): 145 to 230 s each on 8 vCPUs (AMD EPYC 9755).", "single points in HSE06, then DD-PBE0, with the search for lower states, in our DFT code, 6 runs (109 atoms): 17 to 33 s each on one H100.", "relaxations of the film with the guest taken out, in r²SCAN at the searches' cutoff, in our DFT code, 3 runs (108 atoms): 183 to 264 s each on 4 vCPUs (AMD EPYC 9755).", "single point with r²SCAN, then the RPA, in our DFT code, 2 runs (109 atoms): 42 to 45 s each on one H100."]}